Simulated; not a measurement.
{"formula": "BiB3O6", "space_group": "P2_1/c", "property": "quasiparticle band gap", "method": {"name": "G₀W₀ from r²SCAN, without phonons or spin–orbit coupling, but for the values that name the coupling", "program": "dft", "known_error": "In our tests on nine simple compounds of Tl, Pb or Bi, G₀W₀ from r²SCAN was 0.3 eV too wide on average with spin–orbit coupling."}, "notes": ["For the gap with spin–orbit coupling, each band edge is moved as the coupling moves it in r²SCAN.", "Excitons absorb light below this gap: by some tens of meV in a covalent semiconductor, by up to several tenths of an eV in an oxide, and by 1 to 4 eV where molecular ions or separate groups, such as NO₂⁻ or VO₄³⁻, hold them.", "The DFT code gives the quasiparticle levels, and our own scripts extrapolate them in plane waves and k-points and interpolate them onto a denser mesh of k-points.", "Coordinates of k are in the reciprocal axes of the conventional cell."], "structure": {"cell": {"a": 4.263, "b": 11.713, "c": 7.278, "beta": 91.02}, "sites": [["Bi", "4e", 0.1609, 0.1149, 0.3695], ["B", "4e", 0.2, 0.0926, 0.8687], ["B", "4e", 0.3105, 0.6253, 0.4348], ["B", "4e", 0.319, 0.6614, 0.7941], ["O", "4e", 0.1481, 0.6266, 0.6173], ["O", "4e", 0.1929, 0.5296, 0.3215], ["O", "4e", 0.2117, 0.7223, 0.3246], ["O", "4e", 0.2288, 0.5795, 0.9389], ["O", "4e", 0.3441, 0.1581, 0.7258], ["O", "4e", 0.3559, 0.1162, 0.0411]], "relaxed_in": "r²SCAN", "starting_structure": "a calculated one from the Materials Project"}, "values": {"band_gap_eV": 5.75, "gap_type": "indirect, but nearly direct", "valence_top_at": "zone-boundary point k = (0, 0.5, 0.5)", "conduction_bottom_at": "zone-boundary point k = (0.5, 0, 0)", "least_direct_gap_eV": 5.83, "least_direct_gap_at": "zone-boundary point k = (0.5, 0, 0)", "numerical_error_eV": 0.11, "quasiparticle_weight_at_valence_top": 0.8, "quasiparticle_weight_at_conduction_bottom": 0.84, "gap_between_the_same_states_in_r²SCAN_eV": 4.06, "gap_between_the_same_states_with_bare_exchange_eV": 12.3, "band_gap_with_spin_orbit_eV": 5.21, "least_direct_gap_with_spin_orbit_eV": 5.23}, "measured": ["Measured on Bi(BO2)3 (C2): band gap 4.55 eV (single crystal)."], "ground_state": {"method": "r²SCAN", "program": "dft", "energy_above_hull_meV_per_atom": 0, "band_gap_eV": 4.03, "band_gap_with_spin_orbit_eV": 3.49, "magnetic_order": "none"}, "notes_on_the_results": {"notes": ["In r²SCAN the valence-band top lies elsewhere, at the zone-boundary point k = (0.5, 0, 0). G₀W₀ puts the band there 0.08 eV below its own top.", "On 20 k-points, with the screening and the empty bands cut off at 100 eV, G₀W₀'s gap is an unconverged 5.23 eV. Extrapolating the mesh, from 8 and 20 points, changes that by 0.00 eV. Extrapolating the basis, by runs with harder PAW files and cutoffs of up to 260 eV on a coarser mesh, and by a remainder that is fitted to higher cutoffs in small cells, changes it by +0.52 eV. An edge lies between the mesh's points, where the correction is interpolated. The numerical error is about ±0.11 eV, mostly from the basis."]}, "run_times": {"this_property": ["G₀W₀@r²SCAN quasiparticle energies with their ground state, 3 runs (40 atoms): from 25 s (8 k-points, 945 bands, 100 eV screening cutoff) to 59 s (20 k-points, 945 bands, 100 eV screening cutoff) on 16 vCPUs (AMD EPYC), summing to 1.9 min.", "G₀W₀@r²SCAN quasiparticle energies with their ground state, 2 runs (40 atoms, 2 k-points): 46 s (945 bands, 100 eV screening cutoff) and 70 s (1,024 bands, 105 eV screening cutoff) on 4 vCPUs (Intel Xeon).", "G₀W₀@r²SCAN quasiparticle energies with their ground state (40 atoms, 2 k-points, 3,595 bands, 260 eV screening cutoff): 54 s on 60 vCPUs (Intel Xeon).", "r²SCAN single point with band energies (40 atoms, 24 k-points, bands at 10 k-points): 8 s on 16 vCPUs (AMD EPYC).", "r²SCAN+SOC single point with band energies (40 atoms, 24 k-points, with a search for the band edges over many further k-points): 39 s on 16 vCPUs (AMD EPYC).", "Together these used 1.7 vCPU-hours."]}}